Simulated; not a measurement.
{"formula": "K3NiNp2O9", "space_group": "P3m1", "property": "altermagnetism and spin splitting", "method": {"name": "r²SCAN+U (U = 2.4 eV on Ni and 1 eV on Np)", "program": "dft", "known_error": "Its classing of a given order agreed with a second analysis for all 137 antiferromagnets in our tests, so it is as sure as the calculated order and structure."}, "notes": ["The values leave out spin–orbit coupling.", "The remaining notes are on the crystal's structure and ground state.", "The moments on neptunium are the spins alone, without the orbital moment, which opposes the spin and is usually as large or larger. The real moments on neptunium, and their order, may be quite different, or they may vanish.", "In our tests on oxides, the gap in r²SCAN with a U missed measured ones by 0.5 eV on average, and was about as often too wide as too narrow.", "With spin–orbit coupling a gap in r²SCAN+U is usually too narrow, so it needn't be nearer the real one than the gap without.", "r²SCAN+U can choose the wrong magnetic order, or give one to a crystal that really has none.", "With a U, an order of the d orbitals can distort a crystal far more than it really does."], "structure": {"cell": {"a": 5.827, "c": 7.176}, "sites": [["K", "1a", 0, 0, 0], ["K", "1b", "1/3", "2/3", 0.3378], ["K", "1c", "2/3", "1/3", 0.653], ["Ni", "1a", 0, 0, 0.4911], ["Np", "1b", "1/3", "2/3", 0.8181], ["Np", "1c", "2/3", "1/3", 0.1774], ["O", "3d", 0.1713, 0.8287, 0.6661], ["O", "3d", 0.4974, 0.5026, 0.9914], ["O", "3d", 0.8314, 0.1686, 0.3281]], "relaxed_in": "r²SCAN+U (U = 2.4 eV on Ni and 1 eV on Np)", "starting_structure": "a calculated one from the Alexandria database"}, "values": {"is_altermagnet": false, "largest_spin_moment_within_a_sphere_μB": 1.67}, "ground_state": {"method": "r²SCAN+U", "program": "dft", "energy_above_hull_meV_per_atom": 78, "magnetic_order": "antiferromagnetic"}, "notes_on_the_results": {"notes": ["In the calculated order, spins are parallel out to 5.83 Å, and opposed in all of the Ni–Np2 pairs at 5.96 Å and in none at 7.10 Å. An element's sites are numbered as they come in the structure. The real crystal's pattern can be another.", "It isn't an altermagnet, since a translation takes one spin's atoms to the other's, which makes the two spins' bands the same at every k-point. None of the orders that were searched is one.", "The remaining notes are on the crystal's structure and ground state.", "The crystal's relaxation began in space group P-3m1 with 15 atoms in the primitive cell, and didn't keep that symmetry."]}}